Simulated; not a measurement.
{"formula": "CdTe", "space_group": "F-43m", "property": "a dopant's or impurity's charge states, levels and formation energy", "of": {"defect": "Ir on Cd's site"}, "series": ["Guests on Cd's site in CdTe (F-43m)", "Ir on Cd's site in different crystals"], "results": {"r²SCAN+rVV10": {"method": {"name": "r²SCAN+rVV10 supercell at one k-point, searched from several starting structures in PBEsol, with more supplied afterwards, corrected for its size, and set against HSE06's band edges, with the energies of the states that are stable or nearly so from a larger supercell of 128 atoms at four k-points", "program": "VASP 6.6.1 for the supercells and the alignment of the band edges, and our DFT code for the host's permittivities, gap in HSE06 and competing phases, with our own scripts for the search, the relaxations and the size correction", "known_error": "As it's run here, against 33 measured levels of 4d and 5d metals on a site (21 in Si or Ge), this method was 0.18 eV off on average, or 14% of the gap (35% at worst), and mostly too high, where guessing mid-gap is 26% off. Any that it didn't find in the gap (5) count as at its edge. That passed our mark. The tests of the method as it's run here weren't blind: the calculation, and our rules for which values count, were refined after results on those cases had been seen, though nothing was fitted to them. Formation energies were checked only for 8 interstitial 3d metals in Si, and were 0.43 eV (16%) from measured ones on average, and mostly too low.", "formation_energies": "They are VASP's, all raised by 0.09 eV, which is our DFT code's difference from it on single points at a charge of 0, each with its own elements. That is because VASP's PAW files here are lighter."}, "values": {"host_band_gap_in_HSE06_eV": 1.57, "stable_charges": [2, 1, 0, -1], "transition_levels": [{"charges": "+2/+1", "above_valence_band_eV": 0.17, "below_conduction_band_eV": 1.4}, {"charges": "+1/0", "above_valence_band_eV": 0.48, "below_conduction_band_eV": 1.1}, {"charges": "0/-1", "above_valence_band_eV": 1.43, "below_conduction_band_eV": 0.15}], "formation_energy_with_fermi_level_at_valence_band_top_eV": {"+3": 2.27, "+2": 1.95, "+1": 2.12, "0": 2.6, "-1": 4.02, "-2": 6.2}, "formation_energy_with_fermi_level_in_mid_gap_eV": 2.6, "growth_for_these_energies": {"favours_the_defect": "most", "chemical_potentials_from_elements_at_0_K_eV": {"Ir": 0.0, "Cd": -0.52}, "in_equilibrium_with": ["elemental Ir", "solid IrTe₂ from the Materials Project"]}, "unpaired_electrons": {"+2": 1, "+1": 2, "0": 3, "-1": 2}, "capture_of_a_carrier": {"check_of_the_relaxation_energy": {"method": "r²SCAN+rVV10 in VASP, on its own structures, corrected for each cell's size", "in_the_first_supercell_at_one_k_point_eV": 0.17, "in_128_atoms_with_four_k_points_eV": 0.17}, "charge_before": 1, "captures": "electron", "zero_phonon_line_eV": 1.1, "relaxation_energy_eV": 0.17, "mean_phonon_energy_meV": 16, "huang_rhys_factor": 10.1, "classical_barrier_to_nonradiative_capture_eV": 1.3, "emission_peak_if_radiative_eV": 0.93, "emission_width_at_300_K_eV": 0.22}}, "bader_charges": {"method": "Bader's partition of r²SCAN+rVV10's density in our DFT code, on VASP's structures and spins, in units of e. They are usually much smaller than formal charges.", "by_the_cell's_charge": {"+2": {"guest": -0.22, "atom_that_it_replaces": 0.61, "nearest_neighbours": [{"element": "Te", "count": 4, "mean_charge": -0.24, "in_the_perfect_crystal": -0.61}]}, "+1": {"guest": -0.18, "atom_that_it_replaces": 0.61, "nearest_neighbours": [{"element": "Te", "count": 4, "mean_charge": -0.32, "in_the_perfect_crystal": -0.61}]}, "0": {"guest": -0.14, "atom_that_it_replaces": 0.61, "nearest_neighbours": [{"element": "Te", "count": 4, "mean_charge": -0.4, "in_the_perfect_crystal": -0.61}]}, "−1": {"guest": -0.31, "atom_that_it_replaces": 0.61, "nearest_neighbours": [{"element": "Te", "count": 4, "mean_charge": -0.41, "in_the_perfect_crystal": -0.61}]}}}, "second_code": {"method": "Our DFT code repeated the stable states in r²SCAN+rVV10 as single points on VASP's structures and spins, with its own PAW files and its own energies of the elements. It then searched each for a lower electronic state, with the spin free and the atoms held. The structures, the band edges, any change in a larger supercell and any hydrogen-like estimate are taken from the first calculation, so those aren't checked.", "levels_above_valence_band": {"(+2/+1)": {"VASP_eV": 0.17, "dft_eV": 0.18, "difference_as_percent_of_the_gap": 0.4}, "(+1/0)": {"VASP_eV": 0.48, "dft_eV": 0.47, "difference_as_percent_of_the_gap": -0.1}, "(0/−1)": {"VASP_eV": 1.43, "dft_eV": 1.44, "difference_as_percent_of_the_gap": 0.9}}, "formation_energy_from_the_elements_in_mid_gap": {"VASP_eV": 3.02, "dft_eV": 3.12, "difference_as_percent": 3.1}, "search_by_charge": {"+2": "It found no state more than 0.05 eV lower.", "+1": "It found no state more than 0.05 eV lower.", "0": "It found no state more than 0.05 eV lower.", "−1": "It found no state more than 0.05 eV lower."}}}, "HSE06": {"method": {"name": "HSE06 supercell at one k-point, with the atoms relaxed from where r²SCAN+rVV10 left them after a search in PBEsol, and from the structures that were supplied afterwards, and corrected for its size, with r²SCAN+rVV10's changes of energy in a larger supercell of 128 atoms at four k-points", "program": "Our DFT code, after the semilocal runs in VASP 6.6.1, with our own scripts for the search, the relaxations and the size correction", "known_error": "As it's run here, against 33 measured levels of 4d and 5d metals on a site (21 in Si or Ge), this method was 0.12 eV off on average, or 10% of the gap (32% at worst), and mostly too high, where guessing mid-gap is 26% off. Any that it didn't find in the gap (6) count as at its edge. That passed our mark. The tests of the method as it's run here weren't blind: the calculation, and our rules for which values count, were refined after results on those cases had been seen, though nothing was fitted to them."}, "values": {"host_band_gap_eV": 1.58, "stable_charges": [2, 1, 0, -1], "transition_levels": [{"charges": "+2/+1", "above_valence_band_eV": 0.03, "below_conduction_band_eV": 1.54}, {"charges": "+1/0", "above_valence_band_eV": 0.3, "below_conduction_band_eV": 1.27}, {"charges": "0/-1", "above_valence_band_eV": 1.45, "below_conduction_band_eV": 0.12}]}}, "DD-RSH-CAM": {"method": {"name": "DD-RSH-CAM supercell at one k-point, with the atoms relaxed from where r²SCAN+rVV10 left them after a search in PBEsol, and from the structures that were supplied afterwards, and corrected for its size, with r²SCAN+rVV10's changes of energy in a larger supercell of 128 atoms at four k-points", "program": "Our DFT code, after the semilocal runs in VASP 6.6.1, with our own scripts for the search, the relaxations and the size correction", "known_error": "As it's run here, against 31 measured levels of 4d and 5d metals on a site (21 in Si or Ge), this method was 0.17 eV off on average, or 13% of the gap (32% at worst), and mostly too high, where guessing mid-gap is 25% off. Any that it didn't find in the gap (6) count as at its edge. That passed our mark. It gave no value for 2 more. The tests of the method as it's run here weren't blind: the calculation, and our rules for which values count, were refined after results on those cases had been seen, though nothing was fitted to them."}, "values": {"host_band_gap_eV": 1.96, "stable_charges": [2, 1, 0, -1], "transition_levels": [{"charges": "+2/+1", "above_valence_band_eV": 0.08, "below_conduction_band_eV": 1.88}, {"charges": "+1/0", "above_valence_band_eV": 0.29, "below_conduction_band_eV": 1.67}, {"charges": "0/-1", "above_valence_band_eV": 1.68, "below_conduction_band_eV": 0.28}]}}}, "formation_energy_from_the_elements_in_mid_gap": {"about": "The guest comes from its element at 0 K, and any atom that it replaces returns to its own, so no compound limits their chemical potentials. The Fermi level is in the middle of HSE06's gap, and each method has its own lowest charge there. The elements have r²SCAN's structures and magnetic orders in each method, but for weak moments and moves worth under 0.05 eV, and any change that r²SCAN found in a larger supercell is added in each. Unless it's noted otherwise, the r²SCAN and rev-vdW-DF2 values are VASP's, shifted by our DFT code's difference from it on single points in r²SCAN. The HSE06 value comes from the same code and supercells as its levels, with no dispersion forces. The rev-vdW-DF2 value comes from single points in VASP on r²SCAN's structures and spins, at each charge within 0.5 eV of the lowest in r²SCAN. HSE06's and rev-vdW-DF2's formation energies haven't been checked against measurements. HSE06's value rests on elemental Ir, and a hybrid is poorly suited to a metal with partly filled d bands.", "r²SCAN+rVV10": {"program": "VASP, shifted towards our DFT code", "charge": 0, "energy_eV": 3.12}, "HSE06": {"program": "our DFT code", "charge": 0, "energy_eV": 2.75, "by_charge_with_fermi_level_at_valence_band_top_eV": {"+2": 2.41, "+1": 2.45, "0": 2.75, "−1": 4.21}}, "rev-vdW-DF2": {"program": "VASP, shifted towards our DFT code", "charge": 0, "energy_eV": 3.1}, "agreement": {"on_the_sign": "they agree", "spread_eV": 0.37, "spread_as_percent_of_the_mean_size": 12}}, "explaining_quantities": {"about": "These are for the first supercell, and the charges that came out stable, except those whose energy is only an estimate. Each functional relaxes from the last one's structure, and stops once it's predicted to gain under 8 meV more (16 in r²SCAN, after its first step), so distances may be a few hundredths of an Å off its own minimum, or still the last one's. One k-point can split bonds that should be equal, by as much as 6% for a soft centre in a narrow gap, and so a splitting of that size doesn't show a real distortion. A guest's move off its site may be false too. Orbitals are Kohn–Sham ones at the supercell's one k-point, which misses the band edges, and count from that functional's own valence-band top with no correction for the cell's charge, so they aren't transition levels. The nearest atoms needn't all be bonded.", "host_band_edges_on_r²SCAN+rVV10's_structure_with_the_mean_potentials_aligned": {"r²SCAN+rVV10": {"valence_band_top_eV": 0.0, "conduction_band_bottom_eV": 1.17}, "HSE06": {"valence_band_top_eV": -0.25, "conduction_band_bottom_eV": 1.32}}, "host_static_permittivity_in_r²SCAN_principal_values": [10.4, 10.4, 10.4], "r²SCAN+rVV10": {"moments_and_shares": "within VASP's atomic spheres", "nearest_atoms_of_the_replaced_atom_Å": {"Te": [2.81, 2.82, 2.83, 2.83]}, "by_charge": {"+2": {"no_atom_moved_in_this_functional": true, "nearest_atoms_Å": {"Te": [2.56, 2.56, 2.56, 2.56]}, "guest_off_its_site_Å": 0.03, "largest_move_of_a_host_atom_Å": 0.29, "the_cell's_moment_μB": 1, "moment_on_the_guest_μB": 0.47, "highest_filled_orbital": {"eV": -0.13, "percent_on_the_guest": 38}, "lowest_empty_orbital": {"eV": 0.4, "percent_on_the_guest": 46}}, "+1": {"nearest_atoms_Å": {"Te": [2.58, 2.59, 2.62, 2.62]}, "guest_off_its_site_Å": 0.05, "largest_move_of_a_host_atom_Å": 0.25, "the_cell's_moment_μB": 2, "moment_on_the_guest_μB": 1.03, "highest_filled_orbital": {"eV": 0.15, "percent_on_the_guest": 40}, "lowest_empty_orbital": {"eV": 0.53, "percent_on_the_guest": 43}}, "0": {"nearest_atoms_Å": {"Te": [2.65, 2.65, 2.65, 2.65]}, "guest_off_its_site_Å": 0.07, "largest_move_of_a_host_atom_Å": 0.21, "the_cell's_moment_μB": 3, "moment_on_the_guest_μB": 1.58, "highest_filled_orbital": {"eV": 0.39, "percent_on_the_guest": 37}, "lowest_empty_orbital": {"eV": 1.09, "percent_on_the_guest": 65}}, "-1": {"nearest_atoms_Å": {"Te": [2.61, 2.6, 2.65, 2.65]}, "guest_off_its_site_Å": 0.21, "largest_move_of_a_host_atom_Å": 0.31, "the_cell's_moment_μB": 2, "moment_on_the_guest_μB": 1.15, "highest_filled_orbital": {"eV": 0.78, "percent_on_the_guest": 64}, "lowest_empty_orbital": {"eV": 1.64, "percent_on_the_guest": 64}}}}, "HSE06": {"moments_and_shares": "Hirshfeld's and Voronoi's, in our DFT code", "nearest_atoms_of_the_replaced_atom_Å": {"Te": [2.81, 2.82, 2.83, 2.83]}, "by_charge": {"+2": {"nearest_atoms_Å": {"Te": [2.56, 2.56, 2.57, 2.57]}, "guest_off_its_site_Å": 0.05, "largest_move_of_a_host_atom_Å": 0.3, "the_cell's_moment_μB": 1, "moment_on_the_guest_μB": 0.52, "highest_filled_orbital": {"eV": -0.22, "percent_on_the_guest": 14}, "lowest_empty_orbital": {"eV": 0.78, "percent_on_the_guest": 33}}, "+1": {"nearest_atoms_Å": {"Te": [2.58, 2.58, 2.62, 2.63]}, "guest_off_its_site_Å": 0.07, "largest_move_of_a_host_atom_Å": 0.29, "the_cell's_moment_μB": 2, "moment_on_the_guest_μB": 1.13, "highest_filled_orbital": {"eV": 0.04, "percent_on_the_guest": 22}, "lowest_empty_orbital": {"eV": 0.9, "percent_on_the_guest": 34}}, "0": {"no_atom_moved_in_this_functional": true, "nearest_atoms_Å": {"Te": [2.65, 2.65, 2.65, 2.65]}, "guest_off_its_site_Å": 0.07, "largest_move_of_a_host_atom_Å": 0.21, "the_cell's_moment_μB": 3, "moment_on_the_guest_μB": 1.78, "highest_filled_orbital": {"eV": 0.28, "percent_on_the_guest": 21}, "lowest_empty_orbital": {"eV": 1.66, "percent_on_the_guest": 49}}, "-1": {"no_atom_moved_in_this_functional": true, "nearest_atoms_Å": {"Te": [2.61, 2.6, 2.65, 2.65]}, "guest_off_its_site_Å": 0.21, "largest_move_of_a_host_atom_Å": 0.31, "the_cell's_moment_μB": 2, "moment_on_the_guest_μB": 1.3, "highest_filled_orbital": {"eV": 0.74, "percent_on_the_guest": 46}, "lowest_empty_orbital": {"eV": 2.3, "percent_on_the_guest": 44}}}}, "DD-RSH-CAM": {"moments_and_shares": "Hirshfeld's and Voronoi's, in our DFT code", "nearest_atoms_of_the_replaced_atom_Å": {"Te": [2.81, 2.82, 2.83, 2.83]}, "by_charge": {"+2": {"nearest_atoms_Å": {"Te": [2.55, 2.55, 2.55, 2.56]}, "guest_off_its_site_Å": 0.05, "largest_move_of_a_host_atom_Å": 0.32, "the_cell's_moment_μB": 1, "moment_on_the_guest_μB": 0.59, "highest_filled_orbital": {"eV": -0.23, "percent_on_the_guest": 2}, "lowest_empty_orbital": {"eV": 1.04, "percent_on_the_guest": 32}}, "+1": {"nearest_atoms_Å": {"Te": [2.57, 2.58, 2.62, 2.64]}, "guest_off_its_site_Å": 0.08, "largest_move_of_a_host_atom_Å": 0.3, "the_cell's_moment_μB": 2, "moment_on_the_guest_μB": 1.29, "highest_filled_orbital": {"eV": -0.05, "percent_on_the_guest": 16}, "lowest_empty_orbital": {"eV": 1.07, "percent_on_the_guest": 30}}, "0": {"nearest_atoms_Å": {"Te": [2.66, 2.66, 2.67, 2.67]}, "guest_off_its_site_Å": 0.06, "largest_move_of_a_host_atom_Å": 0.19, "the_cell's_moment_μB": 3, "moment_on_the_guest_μB": 1.94, "highest_filled_orbital": {"eV": 0.16, "percent_on_the_guest": 14}, "lowest_empty_orbital": {"eV": 2.15, "percent_on_the_guest": 50}}, "-1": {"nearest_atoms_Å": {"Te": [2.63, 2.63, 2.68, 2.68]}, "guest_off_its_site_Å": 0.24, "largest_move_of_a_host_atom_Å": 0.3, "the_cell's_moment_μB": 2, "moment_on_the_guest_μB": 1.44, "highest_filled_orbital": {"eV": 0.69, "percent_on_the_guest": 45}, "lowest_empty_orbital": {"eV": 2.87, "percent_on_the_guest": 34}}}}}, "structure": {"host": {"relaxed_in": "r²SCAN+rVV10", "relaxed_by": "our DFT code", "cell": {"a": 6.517}, "sites": [["Cd", "4a", 0, 0, 0], ["Te", "4c", 0.25, 0.25, 0.25]], "starting_structure": "a measured one from the Crystallography Open Database"}, "defect_in_r²SCAN+rVV10": {"supercell_vectors_Å": [[9.775, 0.0, -9.775], [0.0, 9.775, -9.775], [9.775, 9.775, 0.0]], "the_16_nearest_atoms_from_the_guest_by_charge_Å": {"+2": [["Te", -1.53, 1.35, -1.54], ["Te", 1.48, -1.47, -1.48], ["Te", -1.48, -1.47, 1.48], ["Te", 1.53, 1.37, 1.53], ["Cd", -3.28, 3.19, 0.02], ["Cd", 0.02, 3.2, -3.29], ["Cd", 3.25, -3.23, 0.05], ["Cd", -3.25, -3.23, -0.04], ["Cd", 0.05, -3.23, 3.26], ["Cd", -0.04, -3.23, -3.26], ["Cd", 3.29, 3.2, 0.0], ["Cd", -0.01, 3.21, 3.3], ["Cd", 3.27, 0.07, -3.27], ["Cd", -3.27, 0.07, 3.28], ["Cd", 3.32, -0.08, 3.33], ["Cd", -3.32, -0.09, -3.32]], "+1": [["Te", 1.49, -1.5, -1.48], ["Te", -1.44, -1.56, 1.47], ["Te", -1.46, 1.55, -1.52], ["Te", 1.52, 1.54, 1.48], ["Cd", -3.18, 0.06, 3.22], ["Cd", -3.19, 0.06, -3.25], ["Cd", -0.01, -3.19, -3.25], ["Cd", 3.26, -3.18, 0.04], ["Cd", -3.24, -3.23, -0.03], ["Cd", 3.26, 0.07, 3.22], ["Cd", 3.25, 0.12, -3.23], ["Cd", -3.21, 3.3, -0.01], ["Cd", 0.06, -3.23, 3.28], ["Cd", 0.04, 3.3, 3.25], ["Cd", 3.27, 3.29, 0.0], ["Cd", 0.04, 3.31, -3.27]], "0": [["Te", -1.54, -1.49, 1.55], ["Te", 1.51, 1.57, 1.51], ["Te", 1.55, -1.49, -1.54], ["Te", -1.51, 1.57, -1.51], ["Cd", -3.24, -3.17, 0.01], ["Cd", 0.02, -3.17, -3.24], ["Cd", 0.0, -3.17, 3.25], ["Cd", 3.25, -3.17, 0.0], ["Cd", -3.22, 0.1, -3.22], ["Cd", 3.23, 0.1, 3.23], ["Cd", 3.25, 0.08, -3.23], ["Cd", -3.23, 0.08, 3.25], ["Cd", 0.0, 3.29, -3.22], ["Cd", -3.22, 3.29, 0.0], ["Cd", 0.02, 3.29, 3.23], ["Cd", 3.23, 3.29, 0.01]], "-1": [["Te", 1.61, 1.26, 1.62], ["Te", -1.62, 1.23, -1.62], ["Te", -1.48, -1.66, 1.45], ["Te", 1.44, -1.66, -1.47], ["Cd", -3.23, 2.97, -0.07], ["Cd", -0.08, 2.97, -3.23], ["Cd", 3.22, 2.98, 0.06], ["Cd", 0.06, 2.98, 3.23], ["Cd", 3.18, -0.25, -3.21], ["Cd", -3.2, -0.25, 3.19], ["Cd", 3.17, -3.38, -0.06], ["Cd", -0.06, -3.38, 3.18], ["Cd", 3.28, -0.21, 3.29], ["Cd", -3.2, -3.38, 0.04], ["Cd", 0.04, -3.38, -3.2], ["Cd", -3.31, -0.21, -3.3]]}}}, "notes": {"on all the methods": ["Charges from +3 to −3 were calculated, in a supercell of 54 atoms whose images lie 13.8 Å apart. There, at one mean-value k-point, away from Γ, VASP relaxed 55 defect structures with PBEsol, and then, with r²SCAN+rVV10, the best at each charge that the defect held. A relaxation stops, often at its first step in the second functional, once it is predicted to gain under 4 meV more in the first or 8 meV in the second (16 after its first step), and that gain is counted. One that runs out of steps may have up to 50 meV left. The size correction (after Kumagai and Oba) uses a static permittivity of 10.4. Of the structures in PBEsol, 28 began from random distortions, at charges of +3, +2, +1, 0 and −1. Where PBEsol left other forms near the best there, the lowest few were relaxed in r²SCAN+rVV10 too. That stage found no clearly lower state that is counted. After all that, one more structure was supplied, since other runs of ours suggested a lower state or a further stable charge. At +1 there was one from a separate search of ours for the same defect, in r²SCAN and HSE06, whose moves of the atoms were copied from a wider supercell. That one was relaxed in r²SCAN+rVV10 in the first supercell and, if it was sound there, in the larger one, which decides. That lowered r²SCAN+rVV10's own state by 0.12 eV at +1. No such find was supplied at other charges, whose changes in the larger supercell stay as they were.", "Only the nearest neighbours are listed, so longer bonds may be left out.", "Every value leaves out spin–orbit coupling, which in r²SCAN+rVV10 narrows the host's gap by 0.26 eV (22%). It is strong in the 5d shell of Ir, so any level or spin that involves that shell is less sure.", "The host was relaxed with its symmetry kept. On a coarser k-mesh that both codes took, VASP's gap with the supercell's PAW files differs from our DFT code's in HSE06 by −0.092 eV (−5.8%), and in DD-RSH-CAM by −0.060 eV (−3.1%). The conduction-band bottom is set by our DFT code's gap, so depths below it from VASP's cells would change by as much against VASP's own.", "DD-RSH-CAM's share of exact exchange comes from the electronic permittivity in r²SCAN, and wasn't made self-consistent. Fitted to the screening in the random-phase approximation on r²SCAN's bands, its inverse range is 1.14 Å⁻¹.", "The search can still miss a lower structure. In 91 settled defects of a random sample, twelve further random starting structures at each charge that they held lowered the least energy at some Fermi level by over 0.1 eV in 11, in r²SCAN's first supercell. The median of those falls was 0.4 eV (17% of the gap), and the largest 1.9 eV. Counting unstable charges too, 27 of 424 states fell by over 0.1 eV. This record's values include no such further random structures.", "To scale any error here, 0.1 eV is 6.3% of this crystal's gap in HSE06. The tests and other runs of ours that the methods' notes cite mostly used earlier builds of the programs."], "on r²SCAN+rVV10": ["Aligned by the mean electrostatic potential, HSE06's valence-band top lies 0.25 eV below r²SCAN+rVV10's, and its conduction-band bottom 0.15 eV above r²SCAN+rVV10's, whose gap is 1.17 eV with the supercell's settings. Unless it is said below, a deep level stays put while those edges move, so its depth changes by that edge's shift.", "With r²SCAN+rVV10, VASP also relaxed the states that are stable or nearly so in a larger supercell, of 128 atoms whose images lie 18.4 Å apart, and corrected them likewise. That changed their energies by +0.07 eV at +2, +0.09 eV at +1, −0.02 eV at 0 and +0.11 eV at −1. In that cell they and the perfect crystal were last relaxed with four k-points in place of one, which by itself changed their energies by up to 0.13 eV. The results include those changes, while the structures and the relaxation that follows a capture are the first cell's. Any other charge takes the change of the nearest one that was repeated. Counting from the valence-band top, the first cell alone gave (+2/+1) at 0.15 eV; (+1/0) at 0.59 eV; (0/−1) at 1.30 eV. A still larger cell might move (+1/0) and (0/−1) by up to as much again, either way.", "At a charge of +1, with two unpaired electrons and 70% of the atoms' spin on one Ir, it has 4 Te at 2.58 to 2.62 Å, where Cd had 4 Te at 2.82 Å. At a charge of 0, with three unpaired electrons and 72% of the atoms' spin on one Ir, it has 4 Te at 2.65 Å, where Cd had 4 Te at 2.82 Å. At a charge of +2, with one unpaired electron and 67% of the atoms' spin on one Ir, it has 4 Te at 2.56 Å, where Cd had 4 Te at 2.82 Å. At a charge of −1, with two unpaired electrons and 77% of the atoms' spin on one Ir, it has 4 Te at 2.60 to 2.65 Å, where Cd had 4 Te at 2.82 Å.", "At a charge of +1 the defect can capture an electron from the conduction-band bottom, which frees 1.10 eV. The atoms then move, by 3.2 amu^½ Å in mass-weighted distance, and give 0.17 eV to phonons, so the emission peaks at 0.93 eV. Of that relaxation, 0.05 eV is the correction for the cell's size, mostly for the ions' polarisation beyond it. The motion and its forces are only those within the cell. By the forces that set off that motion, the phonons' mean energy is 16 meV, and so the Huang–Rhys factor is 10. That makes the band 0.12 eV wide at half its height in the cold, and 0.22 eV at 300 K. The two states' parabolas cross 1.3 eV up, which is the classical barrier to capture without light. Any error in HSE06's gap passes into these energies. Stiff modes rule the phonons' mean energy, so the Huang–Rhys factor is a lower bound. This isn't the light of a transition within Ir's own d or f shells, which wasn't calculated. In our tests of an earlier version of this method in GaN, emission peaks were 0.15 to 0.9 eV too low, or 4 to 26% of its gap.", "Where Ir has a partly filled d or f shell, its levels are less sure, since r²SCAN misplaces such a shell. That near the valence-band top, and at so high a charge, (+2/+1) may not lie in the gap at all, given the error of the correction for the cell's size.", "With the Fermi level at the valence-band top, the formation energy is 8.88 eV at a charge of −3. By these runs that charge is never stable, and in a larger cell the defect may not keep it.", "At a charge of +3 and −2, where it isn't stable, the last carriers may be the band's own, which only so small a cell holds near the defect. The level (+2/+1) lies inside r²SCAN's own valence band, and would leave the gap if it moved with that edge to HSE06's. The level (0/−1) lies inside r²SCAN's own conduction band, and would leave the gap if it moved with that edge to HSE06's.", "The chemical potentials rest on energies at 0 K in r²SCAN+rVV10, by our DFT code, of the elements, the host and any competing phases, each relaxed within its symmetry and searched for lower magnetic states in small cells. Those phases were picked from lists of known and predicted crystals by earlier calculations and learned potentials' estimates, so one may have been missed. Unmeasured cells that seem to be only the host with a little of the guest weren't counted."], "on HSE06": ["Our DFT code then relaxed the perfect cell and ten of the defect's structures in HSE06, on the same lattice but without dispersion forces. The perfect cell's atoms hardly moved. The valence-band top is the perfect cell's highest level, moved by HSE06's step from its k-point to the true top, and the gap of 1.6 eV is HSE06's by our DFT code.", "At each structure's end our DFT code searched for a lower electronic state, with the net spin free. The atoms were held in that search, so it can miss a state that is lower only once they have moved. For the states that count it found none more than 0.03 eV lower.", "Last, this hybrid relaxed the defect straight from each supplied structure. At +1 that gave the state that counts, whose gain on relaxing is from there.", "With r²SCAN+rVV10, VASP also relaxed the states that are stable or nearly so in a larger supercell, of 128 atoms whose images lie 18.4 Å apart, and corrected them likewise. That changed their energies by +0.07 eV at +2, +0.09 eV at +1, −0.02 eV at 0 and +0.11 eV at −1. In that cell they and the perfect crystal were last relaxed with four k-points in place of one, which by itself changed their energies by up to 0.13 eV. HSE06 wasn't run in that cell, and its energies at those charges are given the same changes. A still larger cell might move a level by up to as much again, either way. Any other charge takes the change of the nearest one that was repeated.", "Counting from the valence-band top, the study from r²SCAN+rVV10's energies, in the same gap, has (+2/+1) at 0.17 eV; (+1/0) at 0.48 eV; (0/−1) at 1.43 eV.", "At a charge of +1, with two unpaired electrons and 56% of the atoms' spin on one Ir, it has 4 Te at 2.58 to 2.63 Å, where Cd had 4 Te at 2.82 Å. At a charge of +2, with one unpaired electron and 51% of the atoms' spin on one Ir, it has 4 Te at 2.56 Å, where Cd had 4 Te at 2.82 Å. At a charge of 0, with three unpaired electrons and 59% of the atoms' spin on one Ir, it has 4 Te at 2.65 Å, where Cd had 4 Te at 2.82 Å. At a charge of −1, with two unpaired electrons and 65% of the atoms' spin on one Ir, it has 4 Te at 2.60 to 2.65 Å, where Cd had 4 Te at 2.82 Å.", "The defect's own relaxation in HSE06 gained 0.03 eV at +3, 0.01 eV at +2, 0.08 eV at +1, 0.00 eV at 0, 0.00 eV at −1, 0.01 eV at −2 and 0.00 eV at −3.", "Of that relaxation, 0.06 eV is the correction for the cell's size, mostly for the ions' polarisation beyond it. The motion and its forces are only those within the cell. By the forces that set off that motion, the phonons' mean energy is 16 meV, and so the Huang–Rhys factor is 15. That makes the band 0.15 eV wide at half its height in the cold, and 0.27 eV at 300 K. The two states' parabolas cross 1.1 eV up, which is the classical barrier to capture without light. Any error in HSE06's gap passes into these energies. Stiff modes rule the phonons' mean energy, so the Huang–Rhys factor is a lower bound. This isn't the light of a transition within Ir's own d or f shells, which wasn't calculated. This hybrid's light, as it's calculated here, wasn't checked against measurement.", "Where Ir has a partly filled d or f shell, its levels are less sure, since its starting structures and spins come mostly from semilocal functionals, and a hybrid too can misplace such a shell. That near the valence-band top, and at so high a charge, (+2/+1) may not lie in the gap at all, given the error of the correction for the cell's size."], "on DD-RSH-CAM": ["Our DFT code then relaxed the perfect cell and ten of the defect's structures in DD-RSH-CAM, on the same lattice but without dispersion forces. The perfect cell's atoms hardly moved. The valence-band top is the perfect cell's highest level, moved by DD-RSH-CAM's step from its k-point to the true top, and the gap of 2.0 eV is DD-RSH-CAM's by our DFT code. DD-RSH-CAM's share of exact exchange falls from 100% at short range to 13% at long range, which is the inverse of the crystal's electronic permittivity, and is half way between at 0.4 Å.", "At each structure's end our DFT code searched for a lower electronic state, with the net spin free. The atoms were held in that search, so it can miss a state that is lower only once they have moved. For the states that count it found none more than 0.03 eV lower.", "Last, this hybrid relaxed the defect straight from each supplied structure. At +1 that gave the state that counts, whose gain on relaxing is from there.", "With r²SCAN+rVV10, VASP also relaxed the states that are stable or nearly so in a larger supercell, of 128 atoms whose images lie 18.4 Å apart, and corrected them likewise. That changed their energies by +0.07 eV at +2, +0.09 eV at +1, −0.02 eV at 0 and +0.11 eV at −1. In that cell they and the perfect crystal were last relaxed with four k-points in place of one, which by itself changed their energies by up to 0.13 eV. DD-RSH-CAM wasn't run in that cell, and its energies at those charges are given the same changes. A still larger cell might move a level by up to as much again, either way. Any other charge takes the change of the nearest one that was repeated.", "Counting from the valence-band top, the study from r²SCAN+rVV10's energies, in HSE06's gap of 1.6 eV, has (+2/+1) at 0.17 eV; (+1/0) at 0.48 eV; (0/−1) at 1.43 eV. That puts (+2/+1) 1.40 eV, (+1/0) 1.10 eV and (0/−1) 0.15 eV below HSE06's conduction-band bottom.", "At a charge of +1, with two unpaired electrons and 63% of the atoms' spin on one Ir, it has 4 Te at 2.57 to 2.64 Å, where Cd had 4 Te at 2.82 Å. At a charge of +2, with one unpaired electron and 58% of the atoms' spin on one Ir, it has 4 Te at 2.55 Å, where Cd had 4 Te at 2.82 Å. At a charge of 0, with three unpaired electrons and 65% of the atoms' spin on one Ir, it has 4 Te at 2.67 Å, where Cd had 4 Te at 2.82 Å. At a charge of −1, with two unpaired electrons and 72% of the atoms' spin on one Ir, it has 4 Te at 2.63 to 2.68 Å, where Cd had 4 Te at 2.82 Å.", "The defect's own relaxation in DD-RSH-CAM gained 0.04 eV at +3, 0.01 eV at +2, 0.07 eV at +1, 0.01 eV at 0, 0.01 eV at −1, 0.02 eV at −2 and 0.01 eV at −3.", "Of that relaxation, 0.06 eV is the correction for the cell's size, mostly for the ions' polarisation beyond it. The motion and its forces are only those within the cell. By the forces that set off that motion, the phonons' mean energy is 17 meV, and so the Huang–Rhys factor is 17. That makes the band 0.16 eV wide at half its height in the cold, and 0.29 eV at 300 K. The two states' parabolas cross 1.7 eV up, which is the classical barrier to capture without light. Any error in DD-RSH-CAM's gap passes into these energies. Stiff modes rule the phonons' mean energy, so the Huang–Rhys factor is a lower bound. This isn't the light of a transition within Ir's own d or f shells, which wasn't calculated. This hybrid's light, as it's calculated here, wasn't checked against measurement.", "Where Ir has a partly filled d or f shell, its levels are less sure, since its starting structures and spins come mostly from semilocal functionals, and a hybrid too can misplace such a shell. That near the valence-band top, and at so high a charge, (+2/+1) may not lie in the gap at all, given the error of the correction for the cell's size.", "The charge +1 is stable by only 0.10 eV, which is within this method's error, so it may not be stable at all."]}, "run_times": ["HSE06 single point, with a search for lower states, in our DFT code (54 atoms): 19 s on one H200.", "HSE06 relaxation, with a search for lower states, in our DFT code (54 atoms): 15 s on one H200.", "HSE06 band edges of the host in our DFT code (2 atoms): 6 s on 16 vCPUs (AMD EPYC).", "HSE06 relaxation, with a search for lower states, in our DFT code, 9 runs (54 atoms): 422 to 1,914 s each on 8 vCPUs (AMD EPYC, Intel Xeon).", "DD-RSH-CAM single point, with a search for lower states, in our DFT code (54 atoms): 28 s on one H200.", "DD-RSH-CAM relaxation, with a search for lower states, in our DFT code (54 atoms): 22 s on one H200.", "DD-RSH-CAM band edges of the host in our DFT code (2 atoms): 7 s on 16 vCPUs (AMD EPYC).", "DD-RSH-CAM relaxation, with a search for lower states, in our DFT code, 9 runs (54 atoms): 609 to 3,730 s each on 8 vCPUs (AMD EPYC, Intel Xeon).", "HSE06 relaxation, with a search for lower states, in our DFT code (54 atoms): 33 s on one H100.", "HSE06 single point, with a search for lower states, in our DFT code (54 atoms): 17 s on one H100.", "DD-RSH-CAM relaxation, with a search for lower states, in our DFT code (54 atoms): 54 s on one H100.", "DD-RSH-CAM single point, with a search for lower states, in our DFT code (54 atoms): 27 s on one H100.", "HSE06 single point of a reference in our DFT code, 2 runs (1 to 2 atoms): 16 to 24 s each on 8 vCPUs (AMD EPYC).", "r²SCAN+rVV10 single point, with a search for lower states, in our DFT code, 5 runs (54 atoms): 92 to 549 s each on 8 vCPUs (AMD EPYC, AMD EPYC 9755, Intel Xeon).", "r²SCAN+rVV10 single point of a reference in our DFT code, 2 runs (1 to 2 atoms): 5 to 10 s each on 8 vCPUs (AMD EPYC, Intel Xeon)."]}